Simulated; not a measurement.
{"formula": "Mg2HgCdSe4", "space_group": "I-42m", "property": "point defect", "of": {"defect": "Hg vacancy"}, "method": {"name": "DD-RSH-CAM supercell at one k-point, with the atoms held where r²SCAN+rVV10 left them after a search in PBEsol, and corrected for its size", "program": "VASP 6.6.1, with our DFT code for the band gap and the permittivities, and pydefect 0.10.1 for the correction"}, "notes": ["Charges from +4 to −2 were calculated, in a supercell of 48 atoms whose images lie 11.3 Å apart. There, at one mean-value k-point, away from Γ, VASP relaxed 36 defect structures with PBEsol, and then, with r²SCAN+rVV10, the best at each charge that the defect held. A relaxation stops, often at its first step in the second functional, once it is predicted to gain under 4 meV more in the first or 8 meV in the second, and that gain is counted. One that runs out of steps may have up to 50 meV left. The size correction (after Kumagai and Oba) uses a static permittivity of 9.5 to 10.3 by axis.", "VASP then ran DD-RSH-CAM on seven of the defect's structures and on the perfect cell, with the atoms held. Those are the states that were stable in r²SCAN or might become so, and the hybrid hasn't tested any other charge. The valence-band top is the perfect cell's highest level, moved by r²SCAN's step from its k-point to the true top, and the gap of 2.6 eV is DD-RSH-CAM's by our DFT code. These values leave out spin–orbit coupling, which narrows the ground state's gap by 0.11 eV. DD-RSH-CAM's share of exact exchange falls from 100% at short range to 17% at long range, which is the inverse of the crystal's electronic permittivity, and is half way between at 0.4 Å.", "The remaining notes are on the crystal's structure and ground state.", "The gap in r²SCAN+rVV10 is typically 20 to 30% too narrow, by our tests.", "With spin–orbit coupling a gap in r²SCAN+rVV10 is usually too narrow, so it needn't be nearer the real one than the gap without."], "caution": "Some of these results are doubtful; see the notes after them.", "values": {"host_band_gap_eV": 2.58, "stable_charges": [4, 2, 0, -2], "further_charges_may_be_stable": true, "transition_levels": [{"charges": "+4/+2", "above_valence_band_eV": 0.14, "below_conduction_band_eV": 2.44}, {"charges": "+2/0", "above_valence_band_eV": 1.06, "below_conduction_band_eV": 1.52}, {"charges": "0/-2", "above_valence_band_eV": 1.27, "below_conduction_band_eV": 1.31}]}, "structure": {"cell": {"a": 6.047, "c": 11.946}, "sites": [["Mg", "4d", 0, 0.5, 0.25], ["Hg", "2a", 0, 0, 0], ["Cd", "2b", 0, 0, 0.5], ["Se", "8i", 0.2481, 0.2481, 0.3686]], "relaxed_in": "r²SCAN+rVV10", "starting_structure": "a calculated one from the Alexandria database"}, "ground_state": {"method": "r²SCAN+rVV10", "program": "our DFT code", "energy_above_hull_meV_per_atom": 26, "magnetic_order": "none"}, "notes_on_the_results": {"notes": ["As the Fermi level rises through the gap, the defect's charge goes from +4 to +2, then 0, then −2. (+4/+2) lies 0.14 eV above the valence-band top and 2.44 eV below the conduction-band bottom. It takes more than one electron at once, but there the charge +3 lies 0.01 eV higher, so near that a negative U isn't shown. (+2/0) lies 1.06 eV above the valence-band top and 1.52 eV below the conduction-band bottom. It takes more than one electron at once, and there the charge +1 lies at most 1.06 eV higher (which is what a free hole adds to the charge of 0), so the size of any negative U isn't known. (0/−2) lies 1.27 eV above the valence-band top and 1.31 eV below the conduction-band bottom. It takes more than one electron at once, but there the charge −1 lies 0.01 eV higher, so near that a negative U isn't shown.", "Counting from the valence-band top, the study from r²SCAN+rVV10's energies, in HSE06's gap of 2.0 eV, has (+2/−1) unsettled at 0.50 eV; (−1/−2) at 1.21 eV. That puts (−1/−2) 0.77 eV below HSE06's conduction-band bottom. That study's energy at a charge of −1 isn't plain r²SCAN's, whose self-interaction tends to spread a carrier. The trapped hole's energy is taken from its orbital, as calculated in the same structure without that carrier.", "At a charge of −2, its 4 nearest Se (at first 2.67 Å away) move about 0.25 Å inwards. At a charge of 0, its 4 nearest Se (at first 2.67 Å away) move by 0.2 to 0.7 Å inwards, and two Se have formed a bond of 2.43 Å. At a charge of +2, one Se atom nearby moves 3.4 Å, into the empty site, and then has 3 Se at 2.54 to 2.60 Å. At a charge of +4, one Se atom nearby moves 2.2 Å, into the empty site, and then has 2 Se at 2.27 to 2.39 Å, while one other Se atom moves 2.1 Å towards the site, and 4 atoms have between them formed 3 Se–Se bonds of 2.27 to 2.40 Å.", "With self-interaction taken out, the study in r²SCAN traps a hole 1.21 eV from the valence-band top, at a charge of −1. Methods can differ by half an eV or more on such a carrier, even on one structure.", "At a charge of 0 at least one starting structure didn't settle, or rearranged the whole cell, and is left out. At a charge of 0 or above, the vacancy's holes can bond the anions around it in many ways. So further starting structures brought those anions together, or moved one towards the empty site. The most promising new structures, if any, were also relaxed in r²SCAN+rVV10, and count where it finds them clearly lower. A still lower one isn't ruled out. That near the valence-band top, and at so high a charge, (+4/+2) may not lie in the gap at all, given the error of the correction for the cell's size.", "At a charge of +2 it has in effect become Se on Hg's site beside a vacancy of Se. No barrier to that change was calculated, so a plain vacancy may persist, with other levels. Only the nearest neighbours are listed, so longer bonds may be left out."], "on_the_method": {"known_error": "This sort of defect wasn't checked systematically, but donors' levels deeper than 0.1 eV were 0.4 eV from measured ones on average, and anion vacancies' 0.2 eV."}}, "run_times": {"this_property": ["Our DFT code, r²SCAN DFPT permittivity and Born charges with their ground state (8 atoms, 75 k-points, 7×7×7 k-mesh for the density and further k-points of its own for the field's response): 2.1 min on 4 vCPUs (Intel Xeon 6975P-C).", "Our DFT code, RPA@r²SCAN dielectric matrix at one q-point with its ground state (8 atoms, 4 k-points, 911 empty bands, 150 eV screening cutoff): 22 s on 16 vCPUs (AMD EPYC).", "Our DFT code, DD-RSH-CAM single point (8 atoms, 75 k-points): 65 s on 16 vCPUs (AMD EPYC).", "Our DFT code, DD-RSH-CAM's screened stand-in single point with band energies (8 atoms, 75 k-points, bands at 1 k-point): 64 s on 16 vCPUs (AMD EPYC).", "Our DFT code, r²SCAN single point, 2 runs (8 atoms): 9 s (75 k-points) and 14 s (200 k-points) on 4 vCPUs (AMD EPYC).", "Our DFT code, r²SCAN single point with band energies, 2 runs (8 atoms, 75 k-points): 8 s (bands at 3 k-points) and 26 s (bands at 49 k-points) on 4 vCPUs (AMD EPYC).", "Our DFT code, HSE06 single point with band energies (8 atoms, 75 k-points, bands at 1 k-point): 48 s on 16 vCPUs (AMD EPYC).", "Our DFT code, r²SCAN single point with band energies (8 atoms, 5×5×5 k-mesh, bands at 4 k-points): 7 s on 4 vCPUs (Intel Xeon 6975P-C).", "Our DFT code, r²SCAN DFPT Γ-point phonons, permittivity and Born charges with their ground state (8 atoms, 75 k-points, 7×7×7 k-mesh for the density and further k-points of its own for the field's response): 2.9 min on 4 vCPUs (Intel Xeon Platinum 8488C).", "pydefect, finite-size charge corrections, 48 runs: 2 to 5 s each on 4 vCPUs, summing to 2.0 min.", "Its runs, timed or not, include those on the perfect crystal, and the semilocal search for the defect's structures."]}}